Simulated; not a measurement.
{"material": "amorphous B₀.₉Si₀.₁O₁.₅₅ on Ge₇Sn", "family": "amorphous insulators on silicon, germanium and other cubic channels", "design": {"channel": "Ge7Sn", "host": "B", "guest": "Si", "share": 0.1, "nitrogen": 0}, "what": "one cell of amorphous B₀.₉Si₀.₁O₁.₅₅", "formula": "B46O79Si5", "method": "Quenched from the melt with the learned potential PET-MAD, which also gave the vibrations, and relaxed with its cell in r²SCAN (our DFT code). The gap with vibrations is from one snapshot, so its difference from the gap at rest is noisy. A gap is at Γ. It passes over one filled level for every 20 anions, and up to as many empty ones that are spread over fewer than ten atoms. The optical permittivity is from r²SCAN in VASP.", "check_against_measurements": {"summary": "This method failed its check, against internal photoemission from one group on 12 channels and photoemission from seven groups on silicon. Between channels, a change in the insulator's conduction edge over the channel's valence edge was 0.68 eV off (root mean square), where 0.5 was allowed and predicting no change gives 0.70. A change of insulator was 0.69 eV off for electrons, against 0.64, and 0.87 for holes, against 0.92. Without silica, both were about twice as far off as predicting no change. Against internal photoemission, the conduction edges of insulators other than silica lay 0.5 eV too low on silicon, on average, and 0.5 eV too high on germanium. Barriers for holes were 0.7 eV too high on average, and Al₂O₃'s and HfO₂'s on silicon 0.9 to 2.3 eV too high. Nine of the alloy channels weren't compared, SiGe among them. The channel's gap, which the barrier for electrons subtracts, is unchecked, as are the density, the permittivity and the bonds.", "properties": {}}, "caveats": ["By our own rule, a cell is partly crystallised if its cations' strongest Bragg peak is over half a perfect crystal's. Glassy ones have 0.15 to 0.4 of it, and some lie between.", "The hybrid's gaps of these glasses can miss those of real films by about 2 eV either way. Silica's is 9.9 eV against a measured 8.9 (Afanas'ev and Stesmans, 2000)."], "quench_ps": 13.8, "partly_crystallised": false, "density_g_cm3": 1.553, "optical_permittivity_zz": 1.894, "gap_ev": {"r2scan": 6.585, "hse06": 7.601, "dielectric_dependent_pbe0": 11.136, "dielectric_dependent_pbe0_with_vibrations": 10.703}, "cations": {"B": {"anions_around": 2.978, "median_bond_angstrom": 1.367}, "Si": {"anions_around": 4.0, "median_bond_angstrom": 1.62}}, "largest_force_left_ev_angstrom": 0.104, "structure_from_learned_potential": {"lattice_angstrom": [[12.316, 0.0, 0.0], [0.0, 12.316, 0.0], [0.0, 0.0, 12.316]], "sites_fractional": [["O", 0.0422, 0.492, 0.691], ["O", 0.444, 0.6439, 0.3643], ["O", 0.2953, 0.3679, 0.8321], ["O", 0.8454, 0.9249, 0.5296], ["B", 0.8209, 0.9, 0.4238], ["O", 0.9831, 0.2001, 0.6614], ["O", 0.1061, 0.5001, 0.4825], ["O", 0.1109, 0.6355, 0.186], ["O", 0.5135, 0.7177, 0.9462], ["B", 0.6926, 0.6926, 0.8306], ["O", 0.6862, 0.4748, 0.4905], ["B", 0.4373, 0.783, 0.2098], ["Si", 0.7558, 0.4133, 0.1991], ["B", 0.3781, 0.581, 0.4256], ["B", 0.0884, 0.36, 0.9771], ["B", 0.5282, 0.6921, 0.4244], ["O", 0.1032, 0.6351, 0.8179], ["O", 0.2194, 0.9705, 0.5162], ["B", 0.9377, 0.1173, 0.721], ["B", 0.3986, 0.8739, 0.32], ["O", 0.3128, 0.5491, 0.8989], ["O", 0.5014, 0.8419, 0.2853], ["O", 0.0754, 0.2624, 0.9236], ["O", 0.3916, 0.0496, 0.951], ["B", 0.6022, 0.1915, 0.4793], ["B", 0.1873, 0.6682, 0.111], ["O", 0.6782, 0.1185, 0.2796], ["O", 0.5284, 0.242, 0.2666], ["O", 0.9536, 0.1232, 0.0294], ["O", 0.0808, 0.8364, 0.807], ["O", 0.4982, 0.1713, 0.444], ["B", 0.528, 0.7794, 0.8556], ["O", 0.9865, 0.6746, 0.3229], ["O", 0.9733, 0.3302, 0.3654], ["Si", 0.0474, 0.4277, 0.5761], ["B", 0.2021, 0.5519, 0.493], ["O", 0.2269, 0.136, 0.1905], ["B", 0.1282, 0.0268, 0.547], ["O", 0.9145, 0.1367, 0.8266], ["O", 0.2338, 0.587, 0.5951], ["B", 0.7383, 0.7399, 0.0317], ["B", 0.9106, 0.4156, 0.9271], ["O", 0.2697, 0.5672, 0.4052], ["O", 0.1746, 0.371, 0.0472], ["O", 0.6458, 0.7213, 0.0891], ["O", 0.3211, 0.1817, 0.8333], ["B", 0.7058, 0.0652, 0.3731], ["O", 0.0136, 0.4408, 0.9628], ["B", 0.3203, 0.535, 0.009], ["O", 0.1925, 0.7765, 0.0816], ["O", 0.6623, 0.4576, 0.8992], ["O", 0.1981, 0.0077, 0.3306], ["B", 0.9055, 0.8393, 0.0421], ["O", 0.259, 0.5934, 0.0773], ["B", 0.7471, 0.5128, 0.8528], ["O", 0.5098, 0.9221, 0.0582], ["O", 0.4131, 0.2894, 0.9646], ["B", 0.2606, 0.9731, 0.4148], ["O", 0.3665, 0.939, 0.4001], ["O", 0.8535, 0.4938, 0.8739], ["B", 0.3286, 0.4731, 0.8213], ["B", 0.6531, 0.4279, 0.0059], ["O", 0.632, 0.6649, 0.4053], ["O", 0.747, 0.7244, 0.9222], ["O", 0.9214, 0.9425, 0.08], ["O", 0.0605, 0.3329, 0.1951], ["O", 0.423, 0.5407, 0.5209], ["B", 0.0314, 0.8725, 0.8994], ["B", 0.4339, 0.9217, 0.744], ["O", 0.0835, 0.8195, 0.2365], ["O", 0.826, 0.7779, 0.0877], ["B", 0.0702, 0.733, 0.7709], ["B", 0.6371, 0.2183, 0.2535], ["O", 0.7038, 0.2942, 0.211], ["O", 0.1803, 0.9586, 0.1434], ["O", 0.9102, 0.0193, 0.6799], ["B", 0.9288, 0.9756, 0.5792], ["Si", 0.7154, 0.565, 0.3975], ["O", 0.9249, 0.3994, 0.5382], ["B", 0.4557, 0.3784, 0.0169], ["B", 0.2033, 0.0325, 0.2225], ["B", 0.4517, 0.9783, 0.0002], ["O", 0.1466, 0.1283, 0.5867], ["O", 0.4568, 0.8876, 0.6419], ["O", 0.4589, 0.7157, 0.1285], ["O", 0.0291, 0.9803, 0.5313], ["Si", 0.3621, 0.5839, 0.6296], ["O", 0.9658, 0.8021, 0.956], ["O", 0.0402, 0.9788, 0.9314], ["O", 0.5637, 0.3745, 0.0413], ["B", 0.0818, 0.2139, 0.6131], ["B", 0.1551, 0.8508, 0.1563], ["O", 0.7607, 0.97, 0.3626], ["B", 0.9729, 0.3566, 0.2572], ["B", 0.896, 0.3529, 0.4423], ["O", 0.6133, 0.7591, 0.7872], ["O", 0.3791, 0.5011, 0.7271], ["O", 0.8343, 0.617, 0.4145], ["B", 0.9743, 0.0155, 0.0153], ["O", 0.2528, 0.3223, 0.2169], ["B", 0.4564, 0.7846, 0.6011], ["O", 0.4565, 0.8623, 0.8355], ["O", 0.3335, 0.8162, 0.2461], ["O", 0.7902, 0.3251, 0.4261], ["O", 0.886, 0.4053, 0.2096], ["O", 0.3979, 0.4664, 0.05], ["O", 0.0223, 0.6946, 0.675], ["O", 0.7186, 0.5966, 0.7838], ["O", 0.4033, 0.7051, 0.6594], ["B", 0.8923, 0.7031, 0.3733], ["B", 0.5409, 0.7241, 0.0539], ["B", 0.367, 0.0831, 0.8462], ["O", 0.8562, 0.807, 0.3763], ["B", 0.2785, 0.2188, 0.2451], ["O", 0.7345, 0.4549, 0.0758], ["O", 0.6236, 0.2946, 0.5167], ["O", 0.6802, 0.1123, 0.4721], ["O", 0.351, 0.1956, 0.3258], ["O", 0.5054, 0.7657, 0.5045], ["O", 0.7074, 0.5032, 0.2814], ["O", 0.872, 0.3111, 0.939], ["O", 0.1163, 0.3162, 0.59], ["B", 0.1624, 0.3438, 0.1545], ["B", 0.459, 0.2033, 0.3456], ["O", 0.3869, 0.0216, 0.7571], ["Si", 0.9546, 0.208, 0.9282], ["B", 0.0546, 0.5953, 0.7229], ["B", 0.3416, 0.2801, 0.8803], ["B", 0.701, 0.3655, 0.4819], ["B", 0.059, 0.7113, 0.249]]}, "structure_after_r2scan": {"lattice_angstrom": [[12.788, 0.417, 0.022], [0.417, 12.089, -0.499], [0.022, -0.499, 13.187]], "sites_fractional": [["O", 0.9801, 0.534, 0.6726], ["O", 0.4321, 0.601, 0.4033], ["O", 0.3539, 0.4168, 0.8125], ["O", 0.8881, 0.9926, 0.492], ["B", 0.8575, 0.9196, 0.4158], ["O", 0.0131, 0.2273, 0.7064], ["O", 0.0931, 0.5193, 0.5023], ["O", 0.0915, 0.5968, 0.2001], ["O", 0.4582, 0.7619, 0.937], ["B", 0.6698, 0.6968, 0.8445], ["O", 0.7091, 0.4676, 0.4698], ["B", 0.3989, 0.7544, 0.1978], ["Si", 0.7906, 0.3938, 0.1902], ["B", 0.3653, 0.5596, 0.4679], ["B", 0.0645, 0.3302, 0.9984], ["B", 0.5226, 0.6503, 0.4339], ["O", 0.0919, 0.6101, 0.8127], ["O", 0.25, 0.0126, 0.5115], ["B", 0.9689, 0.1297, 0.7245], ["B", 0.3788, 0.8208, 0.3241], ["O", 0.3031, 0.5688, 0.9335], ["O", 0.4707, 0.802, 0.2665], ["O", 0.0405, 0.2229, 0.9721], ["O", 0.4861, 0.1086, 0.9075], ["B", 0.6107, 0.1912, 0.4262], ["B", 0.1673, 0.6266, 0.1348], ["O", 0.7265, 0.11, 0.256], ["O", 0.5642, 0.2021, 0.2103], ["O", 0.8644, 0.1278, 0.0059], ["O", 0.0579, 0.7882, 0.9202], ["O", 0.5161, 0.1756, 0.3804], ["B", 0.4989, 0.7953, 0.8499], ["O", 0.9506, 0.6476, 0.3109], ["O", 0.9812, 0.3297, 0.359], ["Si", 0.027, 0.452, 0.5791], ["B", 0.1883, 0.5609, 0.5185], ["O", 0.2356, 0.086, 0.1848], ["B", 0.1577, 0.0688, 0.5414], ["O", 0.9362, 0.1147, 0.82], ["O", 0.2106, 0.6141, 0.6116], ["B", 0.6751, 0.7571, 0.0347], ["B", 0.9128, 0.4088, 0.9152], ["O", 0.2622, 0.5497, 0.4421], ["O", 0.1468, 0.3478, 0.0606], ["O", 0.5835, 0.7203, 0.0686], ["O", 0.4165, 0.2327, 0.7921], ["B", 0.7337, 0.0568, 0.3434], ["O", 0.0085, 0.4183, 0.9602], ["B", 0.3173, 0.5306, 0.0278], ["O", 0.1679, 0.7353, 0.1121], ["O", 0.6865, 0.4957, 0.9294], ["O", 0.2202, 0.993, 0.3349], ["B", 0.8257, 0.8521, 0.0737], ["O", 0.2425, 0.5489, 0.101], ["B", 0.7628, 0.5317, 0.8689], ["O", 0.5692, 0.9558, 0.0057], ["O", 0.4913, 0.3502, 0.9204], ["B", 0.2741, 0.9637, 0.4176], ["O", 0.3581, 0.8857, 0.4099], ["O", 0.8664, 0.4999, 0.8745], ["B", 0.333, 0.5282, 0.8386], ["B", 0.6825, 0.4534, 0.0224], ["O", 0.6095, 0.6221, 0.3764], ["O", 0.7037, 0.7473, 0.9345], ["O", 0.815, 0.9654, 0.0742], ["O", 0.0936, 0.2959, 0.2234], ["O", 0.3978, 0.5364, 0.5648], ["B", 0.9839, 0.849, 0.9792], ["B", 0.4706, 0.9378, 0.7232], ["O", 0.0552, 0.7883, 0.2539], ["O", 0.7438, 0.7967, 0.1048], ["B", 0.0362, 0.7094, 0.8479], ["B", 0.6716, 0.1996, 0.2207], ["O", 0.723, 0.2876, 0.1952], ["O", 0.1515, 0.9221, 0.1766], ["O", 0.9512, 0.0492, 0.651], ["B", 0.9694, 0.0233, 0.5496], ["Si", 0.7221, 0.5571, 0.3857], ["O", 0.927, 0.4007, 0.523], ["B", 0.4943, 0.4184, 0.0081], ["B", 0.2039, 0.9987, 0.233], ["B", 0.5279, 0.027, 0.9556], ["O", 0.1619, 0.1633, 0.603], ["O", 0.4928, 0.8828, 0.6314], ["O", 0.4034, 0.7251, 0.0983], ["O", 0.0659, 0.0278, 0.5064], ["Si", 0.3326, 0.6217, 0.6481], ["O", 0.9162, 0.7948, 0.0361], ["O", 0.9746, 0.9624, 0.9801], ["O", 0.588, 0.4273, 0.0573], ["B", 0.0919, 0.2464, 0.6412], ["B", 0.1272, 0.8152, 0.1834], ["O", 0.7924, 0.9581, 0.3426], ["B", 0.9947, 0.3293, 0.2561], ["B", 0.9063, 0.3453, 0.4323], ["O", 0.5818, 0.7383, 0.7986], ["O", 0.3436, 0.6004, 0.7654], ["O", 0.8057, 0.6464, 0.4194], ["B", 0.8854, 0.0191, 0.022], ["O", 0.2704, 0.2716, 0.1728], ["B", 0.4633, 0.782, 0.5914], ["O", 0.4526, 0.8877, 0.8111], ["O", 0.3093, 0.7628, 0.2613], ["O", 0.8106, 0.3011, 0.4198], ["O", 0.9157, 0.3582, 0.1917], ["O", 0.4079, 0.4728, 0.0527], ["O", 0.9491, 0.7069, 0.7834], ["O", 0.7281, 0.6068, 0.802], ["O", 0.3757, 0.7423, 0.6325], ["B", 0.8819, 0.7041, 0.3795], ["B", 0.4853, 0.7371, 0.0322], ["B", 0.4564, 0.1298, 0.8087], ["O", 0.8927, 0.8115, 0.4141], ["B", 0.301, 0.1703, 0.2049], ["O", 0.7702, 0.4445, 0.0808], ["O", 0.6302, 0.2968, 0.463], ["O", 0.6835, 0.1033, 0.4299], ["O", 0.394, 0.1497, 0.2509], ["O", 0.5235, 0.7292, 0.5139], ["O", 0.7578, 0.4881, 0.2797], ["O", 0.8653, 0.3103, 0.9055], ["O", 0.1041, 0.3515, 0.6159], ["B", 0.1684, 0.3048, 0.1512], ["B", 0.4913, 0.1768, 0.2798], ["O", 0.4658, 0.0517, 0.7293], ["Si", 0.9279, 0.1924, 0.925], ["B", 0.0044, 0.6074, 0.7481], ["B", 0.4195, 0.3346, 0.8449], ["B", 0.7175, 0.3545, 0.4541], ["B", 0.0319, 0.6788, 0.2553]]}, "run_times": ["r²SCAN and HSE06 on the channel's crystal in our DFT code (8 atoms): 55 s on 16 vCPUs (Intel Xeon).", "melt, quench and vibrations of the glass with PET-MAD, 6 runs (130 atoms): 2,673 to 3,858 s each on 4 vCPUs (AMD EPYC).", "r²SCAN relaxation of the glass in our DFT code, 6 runs (130 atoms): 301 to 851 s each on 16 vCPUs (AMD EPYC).", "levels of the glass in our DFT code, once with HSE06 and twice with dielectric-dependent PBE0, 6 runs (130 atoms): 257 to 444 s each on 16 vCPUs (AMD EPYC).", "melt and quench of the insulator on the channel with PET-MAD, 10 runs (267 atoms): 595 to 1,509 s each on 16 vCPUs (AMD EPYC, Intel Xeon).", "r²SCAN relaxation of the stack in our DFT code, 10 runs (267 atoms): 287 to 730 s each on 16 vCPUs (AMD EPYC, Intel Xeon)."]}